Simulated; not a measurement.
{"formula": "CdZn2O3", "space_group": "Cc", "property": "lattice thermal conductivity", "of": {"temperature_K": 600}, "method": {"name": "the phonons' Boltzmann equation with three-phonon, four-phonon and isotope scattering, and wave-like tunnelling between branches, on forces from r²SCAN", "program": "The DFT code, phono3py 4.13 and FourPhonon 1.3, with our own scripts for the force constants", "known_error": "In our tests near 300 K, some in PBEsol, crystals that were too anharmonic for this method or had imaginary modes came out at 0.3 to 4 times the measured value."}, "notes": ["Cd and Zn are ordered here on sites with like surroundings, over which a real sample may mix them at random. The conductivity is the ordered model's. Scattering by disorder is left out, so the disordered alloy's may be several times lower, above all where it mixes unlike masses.", "An element's sites are numbered in the order in which the structure lists them.", "Wavevectors q are in the reciprocal axes of the conventional cell. After ≡ comes the shortest equivalent one.", "The remaining notes are on the crystal's structure and ground state.", "The gap of an oxide of Zn, Cd, In or tetravalent Sn in r²SCAN is often half the real one."], "caution": "Some of these results are doubtful; see the notes after them.", "structure": {"cell": {"a": 5.761, "b": 10.081, "c": 5.713, "beta": 108.58}, "sites": [["Cd", "4a", 0, 0.0876, 0], ["Zn", "4a", 0.0004, 0.4176, 0.0068], ["Zn", "4a", 0.0017, 0.2558, 0.508], ["O", "4a", 0.0987, 0.4189, 0.3716], ["O", "4a", 0.1405, 0.2671, 0.8741], ["O", "4a", 0.1429, 0.0986, 0.403]], "relaxed_in": "r²SCAN", "starting_structure": "a calculated one from the Alexandria database"}, "values": {"conductivity_W_per_m_K": null}, "ground_state": {"method": "r²SCAN", "program": "dft", "energy_above_hull_meV_per_atom": 47, "magnetic_order": "none"}, "notes_on_the_results": {"notes": ["The conductivity isn't settled, since in displacements as large as thermal motion's at 600 K the cubic forces are 31.7% of the harmonic ones, and we trust force constants of the lattice at rest only up to 30%. Its phonons' widths are on average 2.7% of their frequencies. The fitted force constants give no imaginary phonon.", "The solution itself came to 4.50 W/(m K), as a mean over directions. That and the figures below may be far off, and count as no values. In our tests, crystals that were too anharmonic mostly came out at 0.4 to 0.9 times their measured conductivities, but CuI at 4 times. The force constants were fitted to the forces in 142 randomly displaced supercells, with Born charges found by perturbation theory with r²SCAN.", "By direction, the solution came to 4.85 W/(m K) along a, 4.01 along b and 4.71 along c, and its principal values are 4.01, 4.60 and 4.88. The lowest lies along b.", "The heat capacity is 2.99 MJ/(m³ K). In displacements as large as classical thermal motion's, the cubic forces are 32% of the harmonic ones. The strongest bonds set that figure, which says little of a loosely held atom. Over all the modes, most of which carry little heat, the phonons' widths are on average 2.7% of their frequencies. Four-phonon collisions make 21% of the scattering of those that carry the heat.", "Half of the heat is carried by phonons below 50 cm⁻¹, and nine tenths below 158, in a spectrum that reaches 549 and whose widest gap runs from 244 to 354. Half is carried by free paths of over 22 nm, in modes that hold 1.1% of the heat capacity. Half is carried by phonons that are faster than 2.4 km/s, and half by those that live longer than 9.5 ps. These medians follow whichever modes still carry the heat, so more scattering can raise them.", "By frequency, 31% of the heat is carried below 40 cm⁻¹, and from there, in steps of 20 cm⁻¹, the shares are 30, 11, 5, 5, 5, 4, 3 and 3%, with 4% above 200. By branch, counted from the lowest at each wavevector, the first 6 carry 19, 28, 19, 4, 3 and 2%, and the other 30 together 25%.", "These are the 8 modes with the largest shares of the heat on this mesh of 810 wavevectors, each with its number of equivalent wavevectors, its frequency, speed and lifetime, and their joint share: branch 3 at q = (1/9, 0, 0), ×2, 40 cm⁻¹, 5.8 km/s, 32 ps, 3.1%; branch 3 at q = (0, 0, 1/9), ×2, 39 cm⁻¹, 5.5 km/s, 30 ps, 2.6%; branch 3 at q = (1/9, 1/5, 0), ×4, 50 cm⁻¹, 5.2 km/s, 19 ps, 2.5%; branch 3 at q = (0, 1/5, 0), ×2, 35 cm⁻¹, 5.2 km/s, 28 ps, 2.3%; branch 2 at q = (1/9, 1/5, 0), ×4, 26 cm⁻¹, 3.4 km/s, 34 ps, 1.9%; branch 2 at q = (0, 1/5, 0), ×2, 22 cm⁻¹, 3.3 km/s, 62 ps, 1.9%; branch 3 at q = (1/9, 1/5, −1/9), ×4, 59 cm⁻¹, 5.3 km/s, 12 ps, 1.6%; branch 2 at q = (0, 1/5, 1/9), ×4, 26 cm⁻¹, 3.2 km/s, 29 ps, 1.5%. The modes nearest Γ also stand for the longer waves that the mesh misses, so their shares, and those of the lowest frequencies, depend on the mesh. The four-phonon rates are sampled at random, so the lifetime and share of a mode that is scattered mostly that way can be far off.", "It would be 28% higher without four-phonon scattering, 1% higher with one isotope of each element, and 2% lower by relaxation times, which treat every collision as resisting the flow. Tunnelling between modes gives 8% of it, or 0.36 W/(m K), which is left out of the shares of the heat above. Our own correction for the longest sound waves, which phono3py's mesh samples poorly, gives 11% of the conductivity. In grains of 100 nm, whose walls scatter every phonon, it is 3.39 W/(m K), or 75% as much. Of the heat in those grains, tunnelling aside, half is carried below 61 cm⁻¹ and nine tenths below 173, and the lowest three branches carry 56%. With the bulk crystal's tunnelling, the conductivity within such a grain is 3.58 W/(m K) along a, 3.03 along b and 3.58 along c. Tunnelling isn't calculated again for the mean values without four-phonon scattering, with one isotope of each element and in grains, but is held at 0.36 W/(m K).", "By the fitted force constants, the lowest optical mode at Γ is 62 cm⁻¹, moving the atoms mostly along a, with 67% of its kinetic energy on Cd, 22% on Zn (14% on Zn2) and 11% on O; and the lowest mode of the waves that double the cell, at the zone-boundary point q = (1, 0, 0) ≡ (0, 1, 0), is 46 cm⁻¹, with 70% of its kinetic energy on Cd, 18% on Zn (15% on Zn1) and 12% on O.", "A separate calculation of its harmonic spectrum, by frozen waves, found no imaginary mode at its own wavevectors."]}, "run_times": {"this_property": ["Drawing of randomly displaced supercells: 2 s on 4 vCPUs (AMD EPYC).", "r²SCAN single point, 104 runs: from 9 s (36 atoms, 18 k-points) to 25 s (60 atoms, 12 k-points) on 16 vCPUs (AMD EPYC), summing to 25 min.", "r²SCAN single point, 42 runs: from 18 s (36 atoms, 9 k-points) to 35 s (48 atoms, 2×2×2 k-mesh) on 4 vCPUs (AMD EPYC), summing to 18 min.", "r²SCAN DFPT permittivity and Born charges with their ground state (12 atoms, 294 k-points, further k-points of its own for the field's response): 21 min on 4 vCPUs (Intel Xeon Platinum 8259CL).", "phono3py and FourPhonon, phonon Boltzmann transport with three-phonon scattering and randomly sampled four-phonon processes, after a fit of force constants to given forces (12 atoms, 810 three-phonon q-points): 9.6 min on 16 vCPUs (AMD EPYC).", "Together these used 12 vCPU-hours."]}}